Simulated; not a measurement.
{"material": "amorphous B₅₆Al₁₈Mg₁₈Si₈ oxide", "nominal_atomic_percent": {"Al": 7.35, "B": 22.86, "Mg": 7.35, "O": 59.18, "Si": 3.27}, "how_its_cells_were_made": "The learned potential PET-MAD-S 1.6 cooled 6 melts of about 99 atoms (starting temperature 2800 to 3400 K) at 78 to 94 K/ps, with its pressure corrected to DFT's, to 45% of their starting temperature, and then to 300 K in a few ps. VASP, in r²SCAN+rVV10 without spin, then relaxed each glass's atoms and volume at 0 K. Springs kept the hot anions from pairing. So fast a quench leaves more disorder than a real glass has, and the composition may really crystallise or unmix.", "cell": "Number 3 of 6. One cell's values scatter about the glass's.", "atoms_in_the_cell": {"Al": 7, "B": 23, "Mg": 8, "O": 59, "Si": 3}, "structure": {"method": "A learned potential's quench, last relaxed in r²SCAN+rVV10 by our DFT code.", "cubic_cell_side_angstrom": 10.373, "positions_angstrom": {"Al": [[6.95, 1.5, 6.79], [1.45, 2.6, 0.94], [2.04, 0.41, 8.32], [4.99, 6.34, 7.07], [4.45, 1.95, 9.77], [7.12, 10.31, 9.44], [2.55, 7.13, 9.35]], "B": [[0.42, 5.41, 5.4], [8.61, 8.29, 0.58], [4.71, 0.7, 5.26], [6.21, 1.55, 0.96], [9.89, 3.94, 9.58], [5.11, 4.16, 8.12], [2.0, 2.14, 3.75], [4.09, 9.57, 9.54], [9.21, 1.89, 0.3], [5.19, 7.69, 2.73], [3.89, 7.74, 4.78], [9.69, 7.14, 2.35], [2.77, 9.4, 6.09], [5.95, 8.32, 0.46], [0.2, 5.22, 1.31], [10.03, 10.1, 10.04], [2.65, 5.15, 1.18], [9.67, 4.19, 3.47], [6.01, 5.84, 10.01], [7.53, 6.93, 8.41], [8.86, 3.42, 7.41], [8.78, 2.58, 5.18], [1.89, 3.01, 8.89]], "Mg": [[4.27, 2.17, 2.9], [1.33, 2.82, 5.98], [4.78, 3.48, 5.24], [7.52, 8.7, 6.64], [6.68, 10.16, 3.21], [10.26, 7.8, 7.08], [9.61, 1.29, 3.11], [8.15, 4.94, 0.64]], "O": [[5.58, 6.4, 2.8], [7.43, 8.78, 0.06], [7.39, 6.03, 9.47], [3.72, 4.65, 1.84], [9.47, 4.54, 2.17], [2.31, 2.0, 2.4], [9.56, 3.14, 6.19], [8.91, 0.65, 9.99], [4.96, 0.61, 3.93], [8.88, 3.12, 3.89], [9.55, 7.58, 3.59], [5.39, 1.69, 5.99], [6.43, 7.21, 7.57], [2.73, 8.26, 5.35], [5.38, 9.41, 9.96], [8.73, 3.09, 10.25], [4.17, 8.16, 3.5], [5.47, 3.79, 3.39], [5.2, 5.24, 8.98], [5.8, 8.62, 1.88], [7.64, 2.91, 7.58], [10.0, 6.28, 5.93], [3.09, 8.7, 9.62], [1.45, 4.41, 1.42], [4.89, 2.91, 8.43], [1.09, 6.73, 8.33], [0.3, 4.69, 4.22], [8.6, 7.69, 8.15], [2.98, 2.67, 4.59], [3.35, 6.51, 7.78], [1.81, 2.07, 7.76], [5.49, 7.07, 0.08], [3.76, 0.43, 9.0], [3.81, 10.32, 5.99], [0.63, 3.04, 9.68], [9.57, 4.22, 8.23], [10.02, 5.15, 10.36], [0.81, 0.06, 9.5], [8.0, 1.52, 5.33], [2.3, 4.3, 8.47], [6.36, 1.42, 9.94], [1.82, 9.6, 7.04], [0.81, 1.78, 4.29], [7.1, 10.36, 7.69], [6.2, 4.84, 0.86], [4.89, 1.96, 1.13], [4.68, 6.91, 5.45], [1.62, 4.97, 6.1], [9.8, 8.9, 0.26], [0.41, 6.5, 1.88], [8.57, 7.25, 1.45], [9.38, 9.03, 5.82], [2.74, 2.5, 10.04], [7.1, 1.23, 1.87], [7.15, 8.74, 4.64], [10.18, 1.78, 1.29], [8.8, 9.99, 3.22], [5.12, 4.59, 6.78], [2.67, 6.19, 0.38]], "Si": [[8.77, 8.83, 4.34], [1.98, 5.57, 7.58], [5.28, 4.92, 2.24]]}}, "density": {"method": "The volume that VASP's r²SCAN+rVV10 gave after the learned potential's quench.", "known_error": "It was 4% from the measured density (root mean square) in 45 oxide glasses and dense films.", "g_per_cm3": 2.47}, "thermal_conductivity": {"method": "Calculated by the harmonic theory of Allen and Feldman, in r²SCAN+rVV10 without spin, by our plane-wave PAW DFT code. That relaxed the cell's atoms again at its volume, to 0.003 eV/Å, and found its force constants by perturbation theory, at 500 eV and Γ. They were interpolated to 4×4×4 wavevectors, with the long-ranged forces of the Born charges. A mode's diffusivity sums its couplings to the others by the heat flux, and we gave that sum's delta function a Gaussian's standard deviation of 1.7 meV, which is four spacings of the lower half of the modes. The modes have Bose–Einstein statistics, and the structure is frozen at every temperature. Anharmonicity, the long free paths of sound waves, any electrons' heat and a film's interfaces are left out.", "known_error": "It usually reads low, and it failed its check on films. For about 55 bulk oxide glasses at room temperature, it gave a median 0.8 of the measured value, and 0.65 to 1.1 for eight in ten. About a quarter of those were measured as diffusivities, which we multiplied by our own heat capacities. For 19 oxide and nitride films the median was 0.8 too, but that range was 0.5 to 1.6, and it predicted the changes between one laboratory's films no better than assuming none. In–Zn and In–Ga–Zn oxides read 0.45 to 0.75, and no oxide of Hf or Zr could be checked. Other temperatures are nearly unchecked, and the cold values can be much lower still, as Si₃N₄'s was at 100 K.", "at_300_k_w_per_m_k": 0.889, "along_x_y_and_z_at_300_k_w_per_m_k": [0.789, 0.822, 1.06], "by_temperature_w_per_m_k": {"100 K": 0.412, "150 K": 0.59, "200 K": 0.72, "250 K": 0.816, "300 K": 0.889, "400 K": 0.989, "500 K": 1.05, "600 K": 1.1}}, "dielectric_response": {"method": "Perturbation theory in r²SCAN+rVV10 by our DFT code, on a shifted 2×2×2 mesh, with the ions' part from the harmonic modes at Γ. One soft mode can dominate that part in a cell.", "known_error": "These weren't themselves checked against measurements. In 356 oxide cells both constants were a median 2% above those of a method in VASP, whose static constant erred by about 25% against measured oxides. That one was 1.6 to 1.8 times too high for five of nine films with much La or Zr, and only 0.4 to 0.6 of the four highest measured constants, those of Nb₂O₅, SrTa₂O₆, LaLuO₃ and a bismuth borate.", "electronic_dielectric_constant": 2.45, "static_dielectric_constant": 5.85, "mean_born_charges_e": {"Al": 2.81, "B": 2.22, "Mg": 2.04, "O": -1.63, "Si": 3.06}}, "run_times": ["r²SCAN+rVV10 relaxation, perturbation theory with a field and Allen–Feldman sums in our DFT code (100 atoms): 300 s on 16 vCPUs (AMD EPYC)."]}